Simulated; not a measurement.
{"formula": "Cs2Pt", "space_group": "P6_3/mmc", "property": "dielectric response", "method": {"name": "r²SCAN perturbation theory, at 0 K", "program": "dft"}, "notes": ["The indices and the reflectance, at normal incidence, hold well below the gap and above the vibrations, and the polarisability is by Clausius and Mossotti's relation. A single permittivity is a mean over directions, and the single index and the reflectance follow from the mean electronic permittivity. The principal indices are listed lowest first, and the birefringence is their spread.", "Tensors have x along a and y in the plane of a and b, and a Born tensor is that of the atom at its site's listed position, with a row for each direction of the field. An element's sites are numbered in the structure's order.", "The listed frequencies are harmonic, at Γ and transverse, with each degenerate set given once. Stability away from Γ wasn't calculated.", "The values leave out spin–orbit coupling.", "The remaining notes are on the crystal's structure and ground state.", "A real form can lie above another if it is made at high pressure or temperature. DFT can also misrank two forms, as r²SCAN puts rutile above anatase, and hcp Co above bcc.", "In an intermetallic compound, boride, carbide or silicide of a transition metal, the gap in r²SCAN can be too wide as well as too narrow.", "With spin–orbit coupling a gap in r²SCAN is usually too narrow, so it needn't be nearer the real one than the gap without."], "structure": {"cell": {"a": 5.776, "c": 7.898}, "sites": [["Cs", "2a", 0, 0, 0], ["Cs", "2c", "1/3", "2/3", 0.25], ["Pt", "2d", "1/3", "2/3", 0.75]], "relaxed_in": "r²SCAN", "starting_structure": "a calculated one from the Materials Project"}, "values": {"static_permittivity": 26.0, "electronic_permittivity": 6.23, "ionic_permittivity": 19.8, "refractive_index": 2.5, "principal_refractive_indices": [2.417, 2.535, 2.535], "birefringence": 0.119, "reflectance_below_the_gap": 0.183, "electronic_polarisability_Å3_per_formula_unit": 17.3, "static_permittivity_tensor": [[18.3, 0, 0], [0, 18.3, 0], [0, 0, 41.3]], "electronic_permittivity_tensor": [[6.43, 0, 0], [0, 6.43, 0], [0, 0, 5.84]], "born_charges_e": [{"site": "Cs1", "mean": 1.38, "tensor": [[1.49, 0, 0], [0, 1.49, 0], [0, 0, 1.15]]}, {"site": "Cs2", "mean": 1.05, "tensor": [[1.02, 0, 0], [0, 1.02, 0], [0, 0, 1.12]]}, {"site": "Pt", "mean": -2.43, "tensor": [[-2.5, 0, 0], [0, -2.5, 0], [0, 0, -2.27]]}], "infrared_active_frequencies_cm-1": [23, 44, 53, 81], "permittivity_that_each_adds": [11.7, 7.69, 0.11, 0.25], "other_optical_frequencies_cm-1": [34, 37, 42, 51, 75, 77], "highest_polar_longitudinal_frequency_cm-1": 86}, "ground_state": {"method": "r²SCAN", "program": "dft", "energy_above_hull_meV_per_atom": 66, "magnetic_order": "none"}, "notes_on_the_results": {"notes": ["Of the 19.8 that the ions add to the mean permittivity, 11.7 comes from the vibration at 23 cm⁻¹ (kinetic energy 55% Pt and 45% Cs) and 7.69 from that at 44 cm⁻¹ (53% Cs and 47% Pt). The polar vibrations' mean frequency, weighted by what each adds and taken over inverse squares, is 28 cm⁻¹.", "The lowest optical vibration's kinetic energy is 55% Pt and 45% Cs, and the highest one's 90% Cs and 10% Pt.", "The structure's symmetry forbids piezoelectricity.", "The remaining notes are on the crystal's structure and ground state.", "Another structure of this formula, one from our own calculations in space group Pnma, lies 35 meV per atom below the crystal."], "on_the_method": {"known_error": "In our tests against measurements, in r²SCAN, electronic permittivities over 5, in transition metals' compounds, were typically 16% too high (12 crystals), and static ones from 20 to 40 were 16% off (20, mostly measured at room temperature)."}}, "run_times": {"this_property": ["r²SCAN DFPT Γ-point phonons, permittivity and Born charges with their ground state (6 atoms, 100 k-points, further k-points of its own for the field's response): 21 s on 16 vCPUs (AMD EPYC).", "r²SCAN DFPT Γ-point phonons with their ground state (6 atoms, 384 k-points): 39 s on 16 vCPUs (AMD EPYC).", "Together these used 16 vCPU-minutes."]}}